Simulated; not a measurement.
{"formula": "Mo2Mn3Si", "space_group": "R-3m", "property": "orbital make-up of the electronic states", "method": {"name": "r²SCAN, with Löwdin's projections of the states", "program": "our DFT code", "known_error": "In our tests on 61 crystals, our DFT code and VASP agreed within 0.05 eV on a centre and 1 point on a share nine times in ten, but another choice of orbitals often changes a share by 10 to 60% of itself, and typically moves a centre by 0.1 eV, or by 0.3 for an early metal's d and 0.7 for a metal's p."}, "notes": ["Our DFT code projects the states on free atoms' orbitals, made orthogonal by Löwdin's method, and our own script averages over energy, so counts and shares are approximate.", "A shell's centre is the mean energy of the middle 80% of its filled states, over all its element's atoms, and its marks are the means around their 10% and 90% points. Its count includes its share of the bonds, so a formally empty shell has one too.", "Energies are from the Fermi level, and states are counted down to −12 eV, or −17 for Mo 4d and Si 3p. A shell may have gaps between its marks, so its centre is a mean and needn't be a level. Weight in a distant band can pull a mark far out, and the centre too.", "Densities of states are of both spins, and are converged to about 5%, except beside narrow peaks and in dips. Those at the Fermi level are averaged over about 0.1 eV, so beside a steep edge they take in its tail.", "The rest of the states lies in shells that aren't named, such as most elements' outer s, or in no orbital, as between the atoms. Most metals' empty p shells aren't projected on, so their neighbours' counts and shares take in part of that weight.", "The remaining notes are on the crystal's structure and ground state.", "r²SCAN can give a metal moments that are too large, or that the real one lacks, and can choose the wrong order."], "caution": "The crystal's structure or ground state is in some doubt; see the notes after the results.", "structure": {"cell": {"a": 4.802, "c": 11.868}, "sites": [["Mo", "6c", 0, 0, 0.3755], ["Mn", "9d", 0.5, 0, 0.5], ["Si", "3a", 0, 0, 0]], "relaxed_in": "r²SCAN", "starting_structure": "a calculated one from the Alexandria database"}, "values": {"filled_shells": {"Mo 4d": {"electrons_per_atom": 5.4, "centre_eV": -2.47, "lower_mark_eV": -5.0, "upper_mark_eV": -0.6}, "Mn 3d": {"electrons_per_atom": 5.7, "centre_eV": -2.84, "lower_mark_eV": -4.7, "upper_mark_eV": -0.8}, "Si 3p": {"electrons_per_atom": 3.1, "centre_eV": -4.46, "lower_mark_eV": -6.3, "upper_mark_eV": -1.6}}, "states_at_the_fermi_level_per_eV_per_atom": 0.58, "mean_states_per_eV_per_atom_in_ranges_from_the_fermi_level": {"−1.5 to 0 eV": 0.85, "−0.3 to 0 eV": 0.55, "0 to 0.3 eV": 0.61, "0 to 1.5 eV": 0.94}, "shares_at_the_fermi_level_percent": {"Mn 3d": 52, "Mo 4d": 38, "Si 3p": 4, "the rest": 7}, "states_at_the_fermi_level_per_eV_per_atom_of_its_element": {"Mo 4d": 0.66, "Mn 3d": 0.6, "Si 3p": 0.12}}, "ground_state": {"method": "r²SCAN", "program": "our DFT code", "energy_above_hull_meV_per_atom": 60, "magnetic_order": "antiferromagnetic"}, "notes_on_the_results": {"notes": ["Within 1.5 eV of the Fermi level the density of states, per eV and atom and averaged over about 0.1 eV, is highest (1.11) at +1.10 eV. Within 1.5 eV of the Fermi level it is lowest (0.50) at −0.15 eV.", "The remaining notes are on the crystal's structure and ground state.", "Another structure of this formula, one built by analogy with a form of Mo₂Ni₃Si, in space group P6_3/mmc, lies 6 meV per atom below the crystal.", "In its magnetic order, a distortion strains the crystal by up to 0.5% and shifts atoms by up to 0.06 Å, which is averaged out in the structure that is given."]}, "run_times": {"this_property": ["Our DFT code, r²SCAN single point with density of states (12 atoms, 9×9×9 k-mesh, 16×16×16 k-mesh for the density of states, spin-polarised): 5.0 min on 16 vCPUs (AMD EPYC)."]}}